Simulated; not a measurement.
{"formula": "Ba2BiPaS6", "space_group": "C2/m", "property": "band gap", "method": {"name": "HSE06, without phonons or spin–orbit coupling, but for the values that name the coupling", "program": "dft", "known_error": "In our three tests on gaps that end in an empty f level, HSE06 without spin–orbit coupling lay 0 to 1.1 eV above the measured optical gap."}, "notes": ["The change that spin–orbit coupling makes to the gap is from HSE06 made self-consistent with it.", "Coordinates of k are in the reciprocal axes of the conventional cell.", "The remaining notes are on the crystal's structure and ground state.", "Few compounds of Pa have been made, so a missing competing phase is likelier than usual."], "structure": {"cell": {"a": 12.702, "b": 7.29, "c": 7.507, "beta": 125.64}, "sites": [["Ba", "4i", 0.2501, 0, 0.7346], ["Bi", "2a", 0, 0, 0], ["Pa", "2d", 0, 0.5, 0.5], ["S", "4i", 0.2578, 0, 0.1573], ["S", "8j", 0.0574, 0.2535, 0.3154]], "relaxed_in": "r²SCAN+rVV10", "starting_structure": "a calculated one from the Alexandria database"}, "values": {"band_gap_eV": 2.68, "gap_type": "indirect", "valence_top_at": "zone-boundary point k = (1, 0, −0.5)", "conduction_bottom_at": "zone-boundary point k = (0.5, 0.5, −0.5)", "least_direct_gap_eV": 2.72, "least_direct_gap_at": "zone-boundary point k = (0.5, 0.5, −0.5)", "band_gap_with_spin_orbit_eV": 2.22, "least_direct_gap_with_spin_orbit_eV": 2.3}, "ground_state": {"method": "r²SCAN+rVV10", "program": "dft", "energy_above_hull_meV_per_atom": 5, "band_gap_eV": 2.04, "band_gap_with_spin_orbit_eV": 1.63, "magnetic_order": "none"}, "run_times": {"this_property": ["HSE06 single point with band energies, 2 runs (10 atoms): 30 s (16 k-points, bands at 1 k-point) and 1.8 min (36 k-points, bands at 6 k-points) on 16 vCPUs (Intel Xeon).", "HSE06+SOC single point with band energies (10 atoms, 16 k-points, bands at 1 k-point): 4.2 min on 16 vCPUs (Intel Xeon).", "Together these used 1.7 vCPU-hours."]}}